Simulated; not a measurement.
{"formula": "GaRhTaO6", "space_group": "P4_2nm", "property": "effective masses", "method": {"name": "r²SCAN without spin–orbit coupling or phonons, as the bare bands' conductivity masses, averaged over each edge's carriers at 300 K", "program": "The DFT code and BoltzTraP2 26.3.1"}, "notes": ["A carrier's mass is the harmonic mean over directions.", "The distance to the next band is the least at one k-point, among the states within 0.1 eV of the edge.", "Spin–orbit coupling on its heavy atoms can change the masses markedly.", "The moments are held in their order, which a real crystal may have lost at 300 K. Another order, even of nearly the same energy, can halve or double a heavy mass.", "Values are capped at 50 mₑ. A heavier mass is only rough, and the interpolation's noise can make it far too light.", "The remaining notes are on the crystal's structure and ground state.", "The magnetic orders were compared without spin–orbit coupling, which is strong on Rh, and can change which is lowest.", "r²SCAN can choose the wrong magnetic order, or give one to a crystal that really has none."], "caution": "Some of these results are doubtful; see the notes after them.", "structure": {"cell": {"a": 4.605, "c": 9.118}, "sites": [["Ga", "2a", 0, 0, 0], ["Rh", "2a", 0, 0, 0.3331], ["Ta", "2a", 0, 0, 0.6615], ["O", "4c", 0.1948, 0.1948, 0.1665], ["O", "4c", 0.1981, 0.1981, 0.8322], ["O", "4c", 0.2012, 0.2012, 0.5035]], "relaxed_in": "r²SCAN", "starting_structure": "a calculated one from the Alexandria database"}, "values": {"electron_mass_mₑ": 5.6, "electron_masses_by_direction_mₑ": {"in the ab plane": 3.8, "along c": "over 50"}, "electron_density_of_states_mass_mₑ": 11, "effective_density_of_conduction_states_at_300_K_per_cm3": 8.9e+20, "distance_to_the_next_conduction_band_of_its_spin_eV": 0.0, "hole_mass_mₑ": 3.1, "hole_masses_by_direction_mₑ": {"in the ab plane": 2.5, "along c": 6.0}, "hole_density_of_states_mass_mₑ": 4.2, "effective_density_of_valence_states_at_300_K_per_cm3": 2.1e+20, "distance_to_the_next_valence_band_of_its_spin_eV": 0.0}, "ground_state": {"method": "r²SCAN", "program": "dft", "energy_above_hull_meV_per_atom": 79, "magnetic_order": "antiferromagnetic"}, "notes_on_the_results": {"notes": ["Electrons: 3.78 mₑ in the ab plane and 120 along c, with a harmonic mean of 5.58. Their density-of-states mass, with all bands and valleys, is 10.8 mₑ. At the edge's own wavevector, the next band of its spin lies 0.03 eV higher. Among the states within 0.1 eV of the edge, that vertical distance falls to zero.", "Two bands of one spin meet at the valence top, to within 5 meV.", "The gap of these bands, 0.20 eV, is well under HSE06's, 1.56, but HSE06 can overstate the gaps of such compounds, so either may be the nearer.", "The real crystal may be a metal, without these band edges.", "The magnetic cell is twice as large as the crystal's primitive cell. That folds the bands, so the next band can be the same one, brought from another wavevector.", "The remaining notes are on the crystal's structure and ground state.", "Without a U, the gap in r²SCAN of a compound with moments on an open d shell can be several times too narrow."], "on_the_method": {"known_error": "We have no test on magnets or on bands as narrow as its electrons' and holes', whose masses depend strongly on the functional, and whose real carriers often hop as small polarons."}}, "run_times": {"this_property": ["r²SCAN single point with band energies, 7 runs (36 atoms, 243 k-points, spin-polarised): from 28 s (bands at 2 k-points) to 5.0 min (bands at 320 k-points) on 16 vCPUs (AMD EPYC), summing to 15 min.", "BoltzTraP2, band interpolation and Boltzmann transport (36 atoms, 10 bands, 206 irreducible k-points): 9 s on 4 vCPUs (AMD EPYC).", "Together these used 4.1 vCPU-hours."]}}